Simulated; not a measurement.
{"formula": "Sn3(PO4)2", "space_group": "C2/c", "property": "Bader charges", "method": {"name": "r²SCAN, with Bader's analysis of the density", "program": "our DFT code", "known_error": "In our tests on over 100 crystals, our DFT code's and VASP's mean charges of an element differed by 0.01 e in the median, and by about 0.3 e at most, in perchlorates, where our DFT code's match a calculation with all the electrons."}, "notes": ["A Bader charge is not an oxidation state: in a salt it's usually smaller, and in an alloy it also counts how the atoms share the space.", "Our own script averages the atoms' charges, and gives any maximum of the density on a bond between two like atoms of a non-metal or metalloid to those atoms.", "The values leave out spin–orbit coupling.", "The remaining notes are on the crystal's structure and ground state.", "The gap in r²SCAN is typically 20 to 30% too narrow, by our tests."], "values": {"mean_charges_e": {"Sn": 1.52, "P": 3.86, "O": -1.54}, "mean_basin_volumes_Å3": {"Sn": 23.9, "P": 2.8, "O": 16.0}}, "structure": {"cell": {"a": 11.91, "b": 8.5, "c": 9.296, "beta": 118.34}, "sites": [["Sn", "4e", 0, 0.0871, 0.25], ["Sn", "8f", 0.1454, 0.4579, 0.9504], ["P", "8f", 0.2351, 0.2062, 0.6901], ["O", "8f", 0.1188, 0.2738, 0.244], ["O", "8f", 0.1593, 0.3559, 0.6152], ["O", "8f", 0.192, 0.0735, 0.5586], ["O", "8f", 0.2113, 0.1573, 0.833]], "relaxed_in": "r²SCAN", "starting_structure": "a guess, made by putting other elements into another crystal's structure, and relaxing or resizing it with learned potentials"}, "ground_state": {"method": "r²SCAN", "program": "our DFT code", "energy_above_hull_meV_per_atom": 23, "magnetic_order": "none"}, "notes_on_the_results": {"notes": ["The remaining notes are on the crystal's structure and ground state.", "The crystal lies 23 meV per atom above another structure of this formula, a measured one (COD 2106762) in space group P2_1/c."]}, "run_times": {"this_property": ["Our DFT code, r²SCAN single point with Bader charges (26 atoms, 100 k-points): 23 s on 16 vCPUs (AMD EPYC)."]}}